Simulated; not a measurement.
{"formula": "Ba2Pt6AlSi", "space_group": "R-3m", "property": "electric field gradients and quadrupole couplings", "method": {"name": "r²SCAN", "program": "dft", "known_error": "These runs use's own PAW data, which differ from the ground state's."}, "notes": ["The gradients are for atoms at rest. Vzz is the tensor's principal value of largest size. A coupling is the size of eQVzz/h, for the isotope's tabulated quadrupole moment Q (Stone, IAEA, INDC(NDS)-0833, 2021).", "Spin–orbit coupling is left out, which can move the gradients at and beside Pt. In our tests it moved some heavy elements' by next to nothing, and Bi's in Bi₂Se₃ by over half.", "We haven't compared a gradient at Pt with measurement, so the known error doesn't cover it."], "caution": "Some of these results are doubtful; see the notes after them.", "values": {"sites": {"Ba": {"Vzz_1e21_V_per_m2": -7.59, "asymmetry": 0.0, "isotope": "137Ba", "quadrupole_coupling_size_MHz": 43.3, "highest_NQR_line_MHz": 21.7}, "Pt": {"Vzz_1e21_V_per_m2": 26.3, "asymmetry": 0.98}, "Al": {"Vzz_1e21_V_per_m2": -4.73, "asymmetry": 0.0, "isotope": "27Al", "quadrupole_coupling_size_MHz": 16.8, "highest_NQR_line_MHz": 5.03}, "Si": {"Vzz_1e21_V_per_m2": 4.49, "asymmetry": 0.0}}}, "structure": {"cell": {"a": 6.649, "c": 16.738}, "sites": [["Ba", "6c", 0, 0, 0.2926], ["Pt", "18h", 0.1354, 0.8646, 0.1202], ["Al", "3a", 0, 0, 0], ["Si", "3b", 0, 0, 0.5]], "relaxed_in": "r²SCAN", "starting_structure": "a calculated one from the Alexandria database"}, "ground_state": {"method": "r²SCAN", "program": "dft", "energy_above_hull_meV_per_atom": 61, "magnetic_order": "none"}, "notes_on_the_results": {"notes": ["By Löwdin's projections in the DFT code, Pt's d orbitals hold 9.08 electrons, and dxy + dx²−y² − (dxz + dyz)/2 − dz² is −0.15, with z along the axis of Vzz. These counts move charge from anions to cations, so they compare only between sites with like neighbours, and to about 0.03 electron. A positive imbalance makes Vzz more positive, but uneven p orbitals, which aren't counted, often outweigh it.", "The gradient at Pt is what is left of large parts that cancel.", "At Ba, Al and Si, a coarser mesh of k-points may change the gradient by up to a quarter, or by 0.04 × 10²¹ V/m² where it is small.", "Where the asymmetry is near 1, Vzz's sign and axis say little."]}, "run_times": {"this_property": ["r²SCAN single point with electric field gradients (10 atoms, 2,000 k-points): 2.1 min on 4 vCPUs (Intel Xeon).", "r²SCAN single point with electric field gradients on a coarser k-mesh as a check (10 atoms, 1,024 k-points): 94 s on 4 vCPUs (Intel Xeon).", "r²SCAN single point (10 atoms, 432 k-points): 22 s on 4 vCPUs (AMD EPYC).", "Together these used 16 vCPU-minutes."]}}